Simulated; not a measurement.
{"formula": "La3NiSn", "space_group": "P6_3/mmc", "property": "Bader charges", "method": {"name": "r²SCAN, with Bader's analysis of the density", "program": "our DFT code", "known_error": "In our tests on over 100 crystals, our DFT code's and VASP's mean charges of an element differed by 0.01 e in the median, and by about 0.3 e at most, in perchlorates, where our DFT code's match a calculation with all the electrons."}, "notes": ["A Bader charge is not an oxidation state: in a salt it's usually smaller, and in an alloy it also counts how the atoms share the space.", "Our own script averages the atoms' charges, and gives any maximum of the density on a bond between two like atoms of a non-metal or metalloid to those atoms.", "Electrons between the atoms, as in an electride, count as an atom's unless the density has a maximum there.", "The values leave out spin–orbit coupling."], "values": {"mean_charges_e": {"La": 1.03, "Ni": -1.24, "Sn": -1.84}, "mean_basin_volumes_Å3": {"La": 26.1, "Ni": 20.6, "Sn": 44.3}}, "structure": {"cell": {"a": 7.556, "c": 5.786}, "sites": [["La", "6h", 0.8175, 0.635, 0.25], ["Ni", "2a", 0, 0, 0], ["Sn", "2c", "1/3", "2/3", 0.25]], "relaxed_in": "r²SCAN", "starting_structure": "a calculated one from the Alexandria database"}, "ground_state": {"method": "r²SCAN", "program": "our DFT code", "energy_above_hull_meV_per_atom": 79, "magnetic_order": "none"}, "run_times": {"this_property": ["Our DFT code, r²SCAN single point with Bader charges (10 atoms, 441 k-points): 31 s on 4 vCPUs (AMD EPYC)."]}}